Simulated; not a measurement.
{"formula": "LiSmCu2P2", "space_group": "P-3m1", "property": "vacancy", "of": {"defect": "Li vacancy", "charge": 0}, "method": {"name": "r²SCAN supercell, relaxed in a fixed cell", "program": "our DFT code", "known_error": "In 25 pure metals the vacancy's energy was 0.3 eV from the measured one on average and up to 1.1 eV off; no alloy or metallic compound was checked, and of magnetic compounds only two oxides, whose O vacancies were 0.3 and 0.9 eV too high."}, "notes": ["It is in a supercell of 54 atoms that repeats every 9.6 Å.", "The 4f electrons of Sm are held in the core, so their moments are left out, and their number can't change beside a vacancy.", "In the compound the chemical potential of Li is at most its element's, and wherever it is lower, the vacancy costs less by as much.", "The remaining notes are on the crystal's structure and ground state.", "Sm is calculated as trivalent, with its 4f electrons held in the core, so their moment and levels are left out. Its PAW file is pslibrary's, regenerated with an added f projector that was set by agreement with VASP."], "structure": {"cell": {"a": 3.991, "c": 6.677}, "sites": [["Li", "1a", 0, 0, 0], ["Sm", "1b", 0, 0, 0.5], ["Cu", "2d", "1/3", "2/3", 0.1643], ["P", "2d", "1/3", "2/3", 0.769]], "relaxed_in": "r²SCAN", "starting_structure": "a calculated one from the Materials Project"}, "values": {"formation_energy_with_its_atom_put_in_its_element_eV": 1.01, "the_same_with_no_atom_moved_eV": 1.19, "element_as": "bcc Li (space group Im-3m)", "change_of_net_moment_without_4f_moments_muB": 0.0}, "ground_state": {"method": "r²SCAN", "program": "our DFT code", "energy_above_hull_meV_per_atom": 0, "magnetic_order_without_4f_moments": "none"}, "notes_on_the_results": {"notes": ["Relaxing moves the nearest atoms: 6 Cu by 0.14 Å inwards; 6 P by 0.01 Å outwards.", "A learned potential (PET-OMat) gave DFT its first guess, and found no other low minimum by pushing the atoms around this vacancy."]}, "run_times": {"this_property": ["The learned potential PET-OMat, relaxations of a supercell with a vacancy (53 atoms, 1 defect position): 29 s on 16 vCPUs (AMD EPYC).", "Our DFT code, r²SCAN relaxation in a fixed cell, 2 runs (3×3×3 k-mesh, 4 steps): 10 s (53 atoms) and 10 s (54 atoms) on 16 vCPUs (AMD EPYC).", "Our DFT code, r²SCAN single point, 5 runs: from 8 s (53 atoms, 3×3×3 k-mesh) to 2.1 min (53 atoms, 175 k-points) on 16 vCPUs, summing to 4.8 min.", "Our DFT code, r²SCAN single point (6 atoms, 243 k-points): 12 s on 4 vCPUs (Intel Xeon).", "Together these used 90 vCPU-minutes.", "Its runs, timed or not, include those on the perfect crystal, but not any shared ones behind its element's energy."]}}